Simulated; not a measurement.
{"formula": "Zr3Co", "space_group": "Cmcm", "property": "surface energy and work function", "of": {"face": "(0 2 1)", "termination": "Zr, with ZrCo at 1.76 Å beneath it as cut"}, "method": {"name": "r²SCAN on a slab", "program": "dft", "known_error": "In our r²SCAN tests on four faces of Fe and Ni, work functions were 0.25 to 1.0 eV too low, and Fe's mean surface energy matched measurement; other magnets' are untested."}, "notes": ["The slab was started in the crystal's magnetic order, and no other was tried at the face.", "The surface stress is rough: in our test on one face of a metal, it went from 0.8 to 1.9 N/m with the mesh and the thickness.", "The moments are sizes, for each element's outermost atoms, however deep those lie. Each is within a sphere whose radius is about 0.4 of its atom's shortest bond, so a change in that bond at the face changes the value by that alone.", "The cut isn't flat, but goes round some atoms.", "The cut breaks 43.9 Zr–Zr (3.06 to 3.35 Å) and 11.7 Zr–Co (3.20 to 3.34 Å) bonds per nm², for the two new faces together.", "The slab is bare and stoichiometric. A learned potential (PET-OMat) chose its cut and starting positions, from which r²SCAN relaxed it. A reconstruction may have been missed, and no other thickness was tried.", "The remaining notes are on the crystal's structure and ground state.", "r²SCAN puts the magnetic metals Cr, Fe and Co too low in energy beside many of their compounds, so one that has been made can seem unstable, most of all where that element is among its competing phases.", "r²SCAN can give a metal moments that are too large, or that the real one lacks, and can choose the wrong order."], "caution": "The crystal's structure or ground state is in some doubt; see the notes after the results.", "values": {"surface_energy_J_per_m2": 1.85, "work_function_eV": 3.19, "tensile_surface_stress_averaged_over_directions_N_per_m": -0.1, "outer_atoms_move_out_from_slab_middle_A": {"Zr": -0.38}, "moment_within_spheres_of_topmost_atoms_μB": {"Co": 0.04}, "their_moment_within_spheres_in_the_crystal_μB": {"Co": 0.86}}, "structure": {"cell": {"a": 3.201, "b": 10.823, "c": 9.206}, "sites": [["Zr", "4c", 0, 0.083, 0.25], ["Zr", "8f", 0, 0.3666, 0.0557], ["Co", "4c", 0, 0.7746, 0.25]], "relaxed_in": "r²SCAN", "starting_structure": "a measured one from the Crystallography Open Database", "slab": {"atoms": 48, "thickness_A": 14.0, "surface_cell": {"a": 3.2, "b": 21.36, "gamma": 90.0}}}, "ground_state": {"method": "r²SCAN", "program": "dft", "energy_above_hull_meV_per_atom": 24, "magnetic_order": "antiferromagnetic"}, "notes_on_the_results": {"notes": ["The remaining notes are on the crystal's structure and ground state.", "Learned potentials relaxed some other structures of this formula and put them higher, and DFT didn't calculate them, so one may still be lower."]}, "run_times": {"this_property": ["The learned potential PET-OMat, first guess at the structure, which DFT may not use (16 atoms): 8 s on 4 vCPUs (Intel Xeon).", "The learned potential PET-OMat, screening and relaxations of candidate slabs, 3 runs (at most 96 atoms): from 48 s (1 face) to 2.6 min (13 faces) on 16 vCPUs, summing to 4.8 min.", "r²SCAN relaxation in a fixed cell, 5 runs (spin-polarised, cell with vacuum): from 72 s (16 atoms, 48 k-points, 6 steps) to 4.4 min (48 atoms, 24 k-points, 7 steps) on 16 vCPUs (AMD EPYC), summing to 14 min.", "r²SCAN single point, 6 runs (spin-polarised): from 51 s (16 atoms, 612 k-points) to 5.0 min (48 atoms, 51 k-points, cell with vacuum) on 16 vCPUs (AMD EPYC), summing to 13 min.", "Together these used 8.5 vCPU-hours.", "These runs were for 3 cuts of its faces together."]}}